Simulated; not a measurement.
{"formula": "Ba2HfZrO6", "space_group": "Fm-3m", "property": "band gap", "method": {"name": "HSE06, without phonons or spin–orbit coupling, but for the values that name the coupling", "program": "dft"}, "notes": ["The change that spin–orbit coupling makes to the gap is from HSE06 made self-consistent with it."], "values": {"band_gap_eV": 4.91, "gap_type": "direct", "valence_top_at": "Γ", "conduction_bottom_at": "Γ", "least_direct_gap_eV": 4.91, "band_gap_with_spin_orbit_eV": 4.86, "least_direct_gap_with_spin_orbit_eV": 4.86}, "structure": {"cell": {"a": 8.382}, "sites": [["Ba", "8c", 0.25, 0.25, 0.25], ["Hf", "4a", 0, 0, 0], ["Zr", "4b", 0.5, 0.5, 0.5], ["O", "24e", 0.2491, 0, 0]], "relaxed_in": "r²SCAN", "starting_structure": "a calculated one from the Alexandria database"}, "ground_state": {"method": "r²SCAN", "program": "dft", "energy_above_hull_meV_per_atom": 0, "band_gap_eV": 3.94, "band_gap_with_spin_orbit_eV": 3.88, "magnetic_order": "none"}, "notes_on_the_results": {"on_the_method": {"known_error": "In our tests on crystals other than halides to which it gave 4 to 6 eV, HSE06 missed 14 measured band gaps by 0.4 eV on average, nearly always too narrow, and 28 edges of absorption by as much, either way."}}, "run_times": {"this_property": ["HSE06 single point, 2 runs (10 atoms): 7 s (3×3×3 k-mesh) and 8 s (4×4×4 k-mesh) on 16 vCPUs (AMD EPYC).", "HSE06+SOC single point (10 atoms, 3×3×3 k-mesh): 25 s on 16 vCPUs (AMD EPYC).", "Together these used 11 vCPU-minutes."]}}